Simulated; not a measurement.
{"formula": "Nb2PdIn", "space_group": "Pmma", "property": "electric field gradients and quadrupole couplings", "method": {"name": "r²SCAN", "program": "our DFT code", "known_error": "In our tests on 74 crystals, 83 quadrupole couplings of various elements lay typically 10% from the measured ones, and within 25% four times in five, though small ones can be far off."}, "notes": ["The gradients are for atoms at rest. Vzz is the tensor's principal value of largest size. A coupling is the size of eQVzz/h, for the isotope's tabulated quadrupole moment Q (Stone, IAEA, INDC(NDS)-0833, 2021). A site's number counts its element's sites in the structure's order.", "Spin–orbit coupling is left out, which can move the gradients at and beside In. In our tests it moved some heavy elements' by next to nothing, and Bi's in Bi₂Se₃ by over half.", "The gradient at Pd is what is left of large parts that cancel. In our repeats of gradients over 0.3 × 10²¹ V/m² that passed our other checks, our DFT code's and VASP's sizes differed by over a quarter at 3 of 36 sites of Pd and 12 of 55 of Pt."], "caution": "Some of these results are doubtful; see the notes after them.", "structure": {"cell": {"a": 4.419, "b": 3.454, "c": 9.311}, "sites": [["Nb", "2e", 0.25, 0, 0.1195], ["Nb", "2f", 0.25, 0.5, 0.8748], ["Pd", "2e", 0.25, 0, 0.6308], ["In", "2f", 0.25, 0.5, 0.3798]], "relaxed_in": "r²SCAN", "starting_structure": "a calculated one from the Alexandria database"}, "values": {"sites": {"Nb1": {"Vzz_1e21_V_per_m2": -4.76, "asymmetry": 0.34, "isotope": "93Nb", "quadrupole_coupling_size_MHz": 36.8, "highest_NQR_line_MHz": 6.07}, "Nb2": {"Vzz_1e21_V_per_m2": 2.45, "asymmetry": 0.15, "isotope": "93Nb", "quadrupole_coupling_size_MHz": 19.0, "highest_NQR_line_MHz": 3.16}, "Pd": {"Vzz_1e21_V_per_m2": 4.02, "asymmetry": 0.32, "isotope": "105Pd", "quadrupole_coupling_size_MHz": 64.2, "highest_NQR_line_MHz": 18.9}, "In": {"Vzz_1e21_V_per_m2": -4.32, "asymmetry": 0.96, "Vzz_axis": "along c", "isotope": "115In", "quadrupole_coupling_size_MHz": 80.6, "highest_NQR_line_MHz": 12.4}}}, "ground_state": {"method": "r²SCAN", "program": "our DFT code", "energy_above_hull_meV_per_atom": 0, "magnetic_order": "none"}, "notes_on_the_results": {"notes": ["By Löwdin's projections, In's p orbital along the axis of Vzz holds 0.82 electrons, and the two across it 0.75 each on average. These counts move charge from anions to cations, so they compare only between sites with like neighbours, and to about 0.03 electron. In our tests an imbalance of under 0.2 electron followed the gradient poorly.", "At Nb1, Nb2 and Pd, a coarser mesh of k-points may change the gradient by up to a quarter, or by 0.04 × 10²¹ V/m² where it is small.", "Where the asymmetry is near 1, Vzz's sign and axis say little."]}, "run_times": {"this_property": ["Our DFT code, r²SCAN single point with electric field gradients, 2 runs (8 atoms): 16 s (1,300 k-points) and 25 s (2,652 k-points) on 16 vCPUs (AMD EPYC).", "Our DFT code, r²SCAN single point (8 atoms, 616 k-points): 35 s on 4 vCPUs (AMD EPYC).", "Together these used 13 vCPU-minutes."]}}